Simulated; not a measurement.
{"formula": "Mg4VPt5", "space_group": "P4/mmm", "property": "Bader charges", "method": {"name": "r²SCAN, with Bader's analysis of the density", "program": "our DFT code", "known_error": "In our tests on over 100 crystals, our DFT code's and VASP's mean charges of an element differed by 0.01 e in the median, and by about 0.3 e at most, in perchlorates, where our DFT code's match a calculation with all the electrons."}, "notes": ["Sites are numbered by element in the order of the structure's list, and are given only where an element's atoms differ by 0.05 e or more.", "A Bader charge is not an oxidation state: in a salt it's usually smaller, and in an alloy it also counts how the atoms share the space.", "Our own script averages the atoms' charges, and gives any maximum of the density on a bond between two like atoms of a non-metal or metalloid to those atoms.", "Electrons between the atoms, as in an electride, count as an atom's unless the density has a maximum there.", "The values leave out spin–orbit coupling.", "The remaining notes are on the crystal's structure and ground state.", "r²SCAN can give a metal moments that are too large, or that the real one lacks, and can choose the wrong order."], "structure": {"cell": {"a": 2.913, "c": 18.019}, "sites": [["Mg", "2g", 0, 0, 0.2011], ["Mg", "2g", 0, 0, 0.4003], ["V", "1a", 0, 0, 0], ["Pt", "1d", 0.5, 0.5, 0.5], ["Pt", "2h", 0.5, 0.5, 0.0969], ["Pt", "2h", 0.5, 0.5, 0.3005]], "relaxed_in": "r²SCAN", "starting_structure": "a calculated one from the Alexandria database"}, "values": {"mean_charges_e": {"Mg": 1.62, "V": 1.25, "Pt": -1.54}, "charges_of_unlike_sites_e": {"Pt1": -1.62, "Pt2": -1.4, "Pt3": -1.65}, "mean_basin_volumes_Å3": {"Mg": 5.1, "V": 9.8, "Pt": 24.5}}, "ground_state": {"method": "r²SCAN", "program": "our DFT code", "energy_above_hull_meV_per_atom": 31, "magnetic_order": "antiferromagnetic"}, "run_times": {"this_property": ["Our DFT code, r²SCAN single point with Bader charges (20 atoms, 308 k-points, spin-polarised): 86 s on 16 vCPUs (AMD EPYC)."]}}